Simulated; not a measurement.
{"formula": "Ba2LuO4", "space_group": "I4/mmm", "property": "relaxed structure and formation energy", "method": {"name": "r²SCAN", "program": "dft", "known_error": "On oxides and halides in our tests, it missed measured formation enthalpies by 0.07 eV per atom and volumes by 1% on average. Its competing phases and elements may have used any of our builds. Put on one zero, their energies agreed within 0.13 meV per atom in nine of ten, but about one magnetic run in fifty ended in another state."}, "notes": ["A learned potential took the relaxation's first steps, and DFT finished it. No distortion of lower symmetry was looked for, except any that an order of spins or orbitals brings, so the crystal may be unstable against one.", "The hull is built from a list of measured and predicted phases of these elements, in the same method. Most of those were relaxed by a learned potential and then loosely by DFT, which in a few left the potential's cell as it was.", "The states at the Fermi level are averaged over about 0.1 eV.", "A label such as O1 counts that element's sites, in the structure's order.", "The formation energy is relative to bcc Ba, hcp Lu (ferromagnetic in r²SCAN, unlike the real metal; the moments lower that metal by about 25 meV per Lu atom) and O₂ molecules.", "Our list of phases has no other structure of this formula, so none was compared.", "r²SCAN can give a metal moments that are too large, or that the real one lacks, and can choose the wrong order."], "caution": "Some of these results are doubtful; see the notes after them.", "values": {"formation_energy_eV_per_atom": -2.983, "energy_above_hull_meV_per_atom": 48, "cohesive_energy_eV_per_atom": 5.81, "band_gap_eV": 0.0, "states_at_fermi_level_per_eV_per_atom": 0.61, "unenhanced_sommerfeld_coefficient_mJ_per_K2_per_mol_of_atoms": 1.43, "density_g_per_cm3": 6.96, "volume_Å3_per_atom": 17.51, "magnetic_order": "ferromagnetic", "kind_of_order_is_decided_in_this_method": true, "net_moment_μB_per_formula_unit": 1.0, "dimensions_of_bonding": 3, "is_polar": false, "nearest_neighbours_Å": {"Lu–O": 2.14, "Ba–O": 2.58}, "neighbours": {"Ba": "9 O (1 at 2.58, 4 at 2.88 and 4 at 3.04 Å)", "Lu": "6 O (4 at 2.14 and 2 at 2.18 Å) [LuO₆ octahedron]", "O1": "2 Lu at 2.14 Å (180° apart) and 4 Ba at 2.88 Å", "O2": "1 Lu at 2.18 Å and 5 Ba (1 at 2.58 and 4 at 3.04 Å)"}, "shortest_distances_of_other_pairs_Å": {"Ba–Lu": 3.59, "Ba–Ba": 3.85}, "lowest_mixture_of_other_formulas": [{"formula": "Ba3Lu4O9", "space_group": "R3", "share_of_atoms": 0.571, "formation_energy_eV_per_atom": -3.486, "structure_is_from": "the Materials Project"}, {"formula": "BaO2", "space_group": "I4/mmm", "share_of_atoms": 0.214, "formation_energy_eV_per_atom": -2.087, "structure_is_from": "the Materials Project"}, {"formula": "BaO", "space_group": "Fm-3m", "share_of_atoms": 0.214, "formation_energy_eV_per_atom": -2.759, "structure_is_from": "the Materials Project"}], "energy_above_that_mixture_meV_per_atom": 48}, "structure": {"cell": {"a": 4.283, "c": 13.367}, "sites": [["Ba", "4e", 0, 0, 0.356], ["Lu", "2a", 0, 0, 0], ["O", "4c", 0, 0.5, 0], ["O", "4e", 0, 0, 0.1633]], "relaxed_in": "r²SCAN", "before_relaxation": {"source": "a calculated one from the Alexandria database", "space_group": "I4/mmm", "cell": {"a": 4.338, "c": 13.562}, "sites": [["Ba", "4e", 0, 0, 0.357], ["Lu", "2a", 0, 0, 0], ["O", "4c", 0, 0.5, 0], ["O", "4e", 0, 0, 0.1639]]}}, "notes_on_the_results": {"notes": ["Through its 9 O, Ba shares faces with 5 Ba and 4 Lu, edges with 4 Ba, and corners with 8 Ba and 1 Lu. Through its 6 O, Lu shares faces with 8 Ba, and corners with 2 Ba and 4 Lu (Lu–O–Lu 180°).", "The crystal's carriers and moments are those of holes in its anions' p bands. A functional without exact exchange spreads such holes too far, and so can a hybrid on the same symmetric structure. A real crystal would probably trap them, on single anions or in bonds between two, and not be a magnetic metal."]}, "run_times": {"relaxation_and_ground_state": ["The learned potential PET-MAD, first guess at the structure, which DFT may not use (7 atoms): 11 s on 4 vCPUs (AMD EPYC).", "r²SCAN single point, 20 runs: from 5 s (7 atoms, 147 k-points, light settings) to 1.9 min (14 atoms, 392 k-points, spin-polarised) on 4 vCPUs, summing to 8.4 min.", "r²SCAN relaxation (7 atoms, 288 k-points, spin-polarised, 7 steps): 14 s on 4 vCPUs (AMD EPYC 9R45).", "r²SCAN single point with band energies, 2 runs (7 atoms, 784 k-points, spin-polarised): 16 s (bands at 3 k-points) and 35 s (bands at 172 k-points) on 4 vCPUs (AMD EPYC 9R45).", "Together these used 39 vCPU-minutes."]}}